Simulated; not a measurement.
{"formula": "ZrVF6", "space_group": "Fm-3m", "property": "band gap", "method": {"name": "HSE06, without phonons or spin–orbit coupling", "program": "dft", "known_error": "In our tests on 44 magnetic insulators of 3d metals, HSE06 missed the measured gap, mostly an edge of absorption, by 0.7 eV on average, and was usually too wide."}, "notes": ["Whether the gap is direct is judged in the zone of the magnetic cell, which is twice as large as the crystal's primitive cell and folds its bands.", "Excitations within a partly filled d shell can absorb light far below this gap.", "The remaining notes are on the crystal's structure and ground state.", "r²SCAN+U can choose the wrong magnetic order, or give one to a crystal that really has none."], "structure": {"cell": {"a": 8.161}, "sites": [["Zr", "4a", 0, 0, 0], ["V", "4b", 0.5, 0.5, 0.5], ["F", "24e", 0.2468, 0, 0]], "relaxed_in": "r²SCAN+U (U = 1 eV on V)", "starting_structure": "a measured one from the Crystallography Open Database"}, "values": {"band_gap_eV": 3.33, "gap_type": "indirect", "least_direct_gap_eV": 3.43, "sizes_of_the_largest_moments_within_atomic_spheres_μB": {"V": 2.27}}, "ground_state": {"method": "r²SCAN+U", "program": "dft", "energy_above_hull_meV_per_atom": 2, "band_gap_eV": 2.37, "magnetic_order": "antiferromagnetic"}, "run_times": {"this_property": ["HSE06 single point with band energies (16 atoms, 32 k-points, bands at 1 k-point, spin-polarised): 63 s on 16 vCPUs (AMD EPYC)."]}}